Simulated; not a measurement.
{"formula": "Cs2NaEuF6", "space_group": "Fm-3m", "property": "refractive index and optical absorption", "method": {"name": "r²SCAN by independent particles, moved to HSE06's gap, without excitons, local fields, phonons or spin–orbit coupling", "program": "dft", "known_error": "We have no test on magnets, and in our tests on 54 other crystals with direct gaps over 1.2 eV, it missed the refractive index measured below the gap by 3% on average."}, "notes": ["Spin–orbit coupling, which is left out, splits a partly filled f shell, and may change the gap and this spectrum markedly.", "The onsets share the error of HSE06's gap. We have no test on trivalent europium, whose empty 4f level may set the gap, and in our tests on three chalcogenides of divalent europium, whose gaps start from 4f levels, HSE06 was 1 to 1.5 eV narrower than the measured gap.", "The remaining notes are on the crystal's structure and ground state.", "r²SCAN puts Eu's filled 4f levels too high, which narrows the gap of a compound of divalent Eu or closes it, and its volume can be 5% too small. It also binds trivalent Eu too weakly, by about 0.6 eV for each Eu atom beyond its usual error, in our test against measurement.", "Beside the open 4f shell of trivalent Ce, Eu or Yb, the gap in r²SCAN usually opens at the 4f levels, and was 4 to 8 times too narrow in our tests on five oxides.", "r²SCAN can choose the wrong magnetic order, or give one to a crystal that really has none."], "caution": "Some of these results are doubtful; see the notes after them.", "values": {"refractive_index_at_long_wavelengths": 1.45, "electronic_permittivity": 2.09, "refractive_index_at_589_nm": 1.45, "abbe_number": 120, "onset_of_direct_absorption_at_1_per_μm_eV": 5.27, "onset_above_band_gap_eV": 0.07, "onset_of_direct_absorption_at_10_per_μm_eV": 8.44, "direct_absorption_at_589_nm_per_μm": 0, "efficiency_of_an_ideal_solar_cell_0.5_μm_thick_by_direct_absorption_percent": 0.0}, "structure": {"cell": {"a": 9.102}, "sites": [["Cs", "8c", 0.25, 0.25, 0.25], ["Na", "4a", 0, 0, 0], ["Eu", "4b", 0.5, 0.5, 0.5], ["F", "24e", 0.2552, 0, 0]], "relaxed_in": "r²SCAN", "starting_structure": "a calculated one from the Alexandria database"}, "ground_state": {"method": "r²SCAN", "program": "dft", "energy_above_hull_meV_per_atom": 0, "magnetic_order": "ferromagnetic", "kind_of_order_is_decided_in_this_method": false}, "notes_on_the_results": {"notes": ["Every transition is moved up by 4.29 eV, which makes the least direct gap 5.24 eV, as in HSE06. The band gap in HSE06 is 5.21 eV, and without phonons nothing is absorbed between the two.", "The transition across r²SCAN's least direct gap, at L, is forbidden or nearly so: its Kane energy 2|p|²/m is under 0.01 eV. No transition at that point up to 3.0 eV higher has a mean Kane energy of 1 eV.", "Some polarisation reaches 1 per μm at 5.26 eV, and each has done so by 7.14 eV. But they don't all reach it at once until 7.53 eV.", "Up to 12 eV, the mean ε₂, smoothed by 0.1 eV, has peaks of 0.45 at 8.5 eV and 0.45 at 11.3 eV.", "The shift exceeds the gap that it corrects, so the strength of the absorption near the edge is uncertain. Where that absorption is strong, the index is uncertain too, even at long wavelengths. In a magnet one shift for all transitions is crude, and those within an ion's own shell, which colour many such crystals, are missing. Its magnetic order, with its orbitals, has less symmetry than the given structure, and so adds to any difference between polarisations. Domains, or warmth, would average that part out. r²SCAN misplaces the f levels of Eu, so the transitions from or to them are unreliable.", "The order of its spins splits polarisations that the given structure makes alike, so the spread of the onsets is unsure, and the birefringence may owe something to that order.", "The remaining notes are on the crystal's structure and ground state.", "Its Eu has a moment of about 6 μB, which marks it as trivalent, or nearly so. The real trivalent ion has no moment in its ground state, since its orbital moment, which is left out here, cancels its spin. r²SCAN also puts its one empty majority-spin 4f level at or just above the Fermi level, which closes any real gap or makes it far too narrow.", "The magnetic order is undecided, since the lowest states are too close to rank with confidence.", "A distortion to a lower symmetry strains the crystal by up to 0.5% and shifts atoms by up to 0.02 Å, which is averaged out in the structure that is given."]}, "run_times": {"this_property": ["HSE06 single point with band energies (10 atoms, 50 k-points, bands at 3 k-points, spin-polarised): 23 s on 16 vCPUs (Intel Xeon).", "r²SCAN single point with independent-particle optics (10 atoms, 6×6×6 k-mesh, 96 bands, k·p interpolation between the k-points, spin-polarised): 95 s on 4 vCPUs (Intel Xeon).", "r²SCAN single point with independent-particle optics (10 atoms, 6×6×6 k-mesh, 1 k-point for the optics, 27 empty bands, spin-polarised): 59 s on 4 vCPUs (Intel Xeon).", "Together these used 16 vCPU-minutes."]}}